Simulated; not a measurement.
{"material": "amorphous SiO₂/largely crystalline HfO₂ with an oxide layer of Sn, at 3.6×10¹⁴ cations/cm²", "family": "thinner and thicker dipole layers between amorphous silica and largely crystalline hafnia", "design": {"dopant": "Sn", "codopant": null, "share": 50, "cations": 4}, "added_cations_1e14_per_cm2": {"Sn": 3.63}, "method": "Learned potentials made this structure. NEP89 quenched the two films, and PET-MAD relaxed them, and then, with every mass set to 25 u, melted the middle of the stack at 5000 K, held it at 3200 K for 4.5 ps, cooled it to 1400 K in 9 ps and then to 100 K, and relaxed it. r²SCAN at 500 eV (PAW, Γ point, dipole correction) then relaxed it for up to 12 steps, towards 0.12 eV/Å. Atoms tagged 0 stayed where the potentials put them, and those tagged 2 moved as one body. The undoped stacks' and crystalline oxides' values were calculated beforehand in the DFT code, with the same PAW files. A threshold shift is the vacuum step of a blank, which is the same stack with a layer of HfO₂, less this stack's. The blank's layer has as many cations as this one. What HSE06 adds to the blank is taken from a blank with eight. No cell was tested for whether bonds still join the silica to the hafnia.", "check_against_measurements": "At this dose the method failed its check. With La, Al and Y, mean shifts from the blank were 0.165 V off, where predicting no shift gives 0.166, though the three came out in the measured order. From the stack with no layer, which wasn't the check's zero, they were 0.05 V off. The measured values were interpolated or scaled from other doses, and the other elements and quantities are unchecked at this one. No measured shift was compared for Sn.", "limits": "There is no silicon channel, gate metal or fixed charge, and the layer was put at the interface by hand. The potentials have no explicit long-range electrostatics. PET-MAD's energies favour large dipoles more than r²SCAN's do, so it probably exaggerates differences between layers. The slab's free faces can set its gap. The melt's height is fixed by an assumed volume for each oxide, which the added thickness mostly repeats.", "note": "This is one small glass. Its step scatters from glass to glass by 0.6 to 1.2 V, depending on the layer, so only the mean of many is a prediction. A state's shares are as the DFT code divides it among the atoms, and another division would give other shares.", "zero_of_the_shifts": "The blank only adds HfO₂ to HfO₂, which should shift nothing, yet its vacuum step lies 0.21 ± 0.05 V from that of the stack with no layer, for an unknown cause. So the zero of these shifts is unsure by about that much, and those from the blank were mostly more negative than the measured ones. This layer's mean shift is negative from the blank and positive from the stack with no layer, so the calculation doesn't show which way it moves a threshold.", "threshold_shift_of_all_cells_V": {"mean": -0.082, "standard_error": 0.066, "cells": 118, "mean_from_the_stack_with_no_layer": 0.111}, "r2SCAN": {"vacuum_step_hafnia_less_silica_eV": -2.623, "slab_gap_eV": 3.44, "highest_filled_state_shares": {"O": 0.95, "Si": 0.03, "Hf": 0.01, "Sn": 0.01}, "lowest_empty_state_shares": {"O": 0.58, "Si": 0.01, "Hf": 0.18, "Sn": 0.24}, "threshold_shift_V": 0.771, "largest_force_left_eV_per_angstrom": 0.062, "dopants": {"Sn": {"effective_coordination_number": 5.14, "oxygen_bond_angstrom": 2.028, "share_of_its_oxygens_on_Si": 0.35, "share_of_its_oxygens_on_Hf": 0.75}}, "Si_O_Si_bridges": 40, "oxygens_on_one_Si": 16, "O_O_bonds": 0}, "structure_from_the_learned_potentials": {"cell_angstrom": [10.5, 10.5, 28.0], "elements": "O O O O Si O Si O O O O O Si O O Si Si Si O Si Si O O O Si O Si O O Si O O O Si O O O O O Si Si O O Si O O O O O Si Si O O O O O O Si Si O Si O O O Si Si O O Si O O Si O O Hf Hf O O O O O O O O O Hf Hf O Hf O Hf Hf Hf Hf O O Hf O Hf O O O O O O O O Hf Hf O Hf Hf Hf O O O Hf O O O O O O Hf O Hf O O O O O O Hf Hf O O O Hf O O O O Hf Hf Sn O O O O Sn O O O O Sn Sn", "tags": "101100001101111010111001000011101101111100010001011101000000111001010010112112121122211212111222212212111212222211222221211211111212212111122212111111111111", "positions_angstrom": [[4.879, 6.524, 10.595], [8.443, 6.073, 7.829], [5.186, 3.825, 10.975], [5.266, 10.229, 11.772], [9.724, 2.888, 8.31], [2.887, 0.908, 8.015], [4.263, 3.494, 6.983], [10.034, 6.24, 5.819], [3.34, 8.574, 9.714], [2.721, 1.756, 13.33], [4.219, 4.968, 6.316], [8.919, 6.199, 10.509], [3.63, 1.771, 9.198], [9.055, 5.027, 14.451], [3.019, 4.904, 12.475], [7.697, 0.242, 5.84], [1.668, 5.282, 11.52], [8.454, 5.959, 6.196], [6.887, 1.88, 11.074], [2.378, 5.333, 16.822], [7.005, 7.305, 14.062], [3.634, 6.554, 8.178], [2.22, 6.694, 6.013], [1.124, 3.893, 10.898], [1.938, 1.7, 6.928], [7.77, 4.581, 5.606], [6.352, 8.117, 6.1], [4.83, 7.526, 5.955], [7.484, 4.148, 9.554], [6.045, 0.548, 10.605], [9.197, 3.586, 11.846], [3.028, 2.708, 6.227], [8.926, 8.797, 8.95], [8.682, 5.28, 9.242], [8.655, 2.882, 7.123], [9.665, 2.066, 9.731], [7.078, 4.652, 12.136], [2.271, 6.816, 17.498], [2.827, 1.918, 10.585], [10.337, 2.848, 11.028], [7.491, 9.409, 8.483], [9.236, 10.458, 5.396], [0.541, 7.594, 7.914], [2.075, 1.334, 11.877], [6.641, 9.567, 5.368], [3.904, 3.24, 8.575], [10.012, 4.357, 8.945], [6.923, 9.92, 9.886], [6.643, 8.289, 7.682], [3.605, 6.949, 9.714], [6.794, 3.521, 10.905], [2.232, 10.26, 11.815], [7.672, 0.173, 7.474], [0.508, 1.661, 11.917], [0.144, 10.117, 7.681], [0.609, 8.67, 5.513], [5.844, 3.1, 6.812], [0.024, 8.908, 8.762], [0.727, 7.261, 6.314], [7.322, 1.73, 5.288], [2.334, 8.927, 10.94], [0.573, 5.906, 12.507], [2.25, 6.306, 10.402], [1.306, 0.767, 5.756], [0.179, 10.134, 6.051], [4.686, 9.033, 12.711], [0.671, 2.4, 7.729], [3.34, 8.23, 12.167], [3.73, 6.478, 6.58], [7.495, 7.1, 5.554], [5.004, 1.016, 9.478], [7.357, 3.101, 6.194], [6.211, 5.851, 14.293], [1.875, 1.733, 18.171], [7.261, 7.188, 22.284], [6.48, 4.08, 18.583], [1.868, 9.029, 18.635], [8.408, 1.939, 22.712], [7.198, 0.088, 16.754], [8.735, 3.69, 20.899], [4.938, 5.391, 19.069], [7.469, 8.045, 15.444], [3.158, 5.435, 22.709], [0.761, 3.686, 20.706], [0.722, 8.938, 22.664], [0.612, 0.192, 18.565], [5.156, 5.376, 12.177], [8.41, 8.937, 22.712], [3.723, 2.488, 17.585], [6.009, 3.691, 20.699], [3.139, 3.684, 14.134], [3.335, 0.426, 15.154], [0.539, 7.317, 18.578], [7.261, 3.689, 22.285], [3.164, 8.942, 22.708], [5.968, 8.94, 22.653], [4.6, 8.941, 21.179], [7.5, 4.687, 16.738], [9.852, 8.939, 21.19], [3.163, 1.939, 22.708], [9.742, 7.243, 16.964], [3.48, 3.689, 20.891], [7.468, 5.783, 18.838], [9.696, 3.263, 17.03], [8.263, 7.213, 13.088], [3.484, 7.189, 20.899], [7.257, 2.077, 18.405], [4.6, 1.941, 21.178], [7.264, 0.187, 22.285], [0.719, 1.94, 22.667], [9.852, 1.94, 21.191], [2.014, 3.687, 22.289], [6.022, 0.232, 18.438], [9.766, 0.166, 16.953], [8.733, 7.192, 20.894], [5.964, 5.44, 22.656], [2.014, 7.189, 22.29], [6.01, 7.187, 20.697], [0.763, 7.192, 20.705], [5.293, 3.564, 16.883], [3.484, 0.192, 20.892], [2.644, 4.219, 18.022], [4.428, 0.492, 16.948], [2.018, 0.188, 22.29], [9.896, 8.954, 19.002], [6.031, 7.133, 18.634], [0.86, 4.886, 16.522], [10.057, 1.882, 19.142], [4.818, 1.863, 19.108], [0.716, 5.443, 22.657], [7.234, 8.824, 18.493], [8.406, 5.442, 22.708], [4.597, 5.438, 21.181], [0.626, 3.512, 18.48], [5.968, 1.942, 22.652], [4.73, 9.07, 19.025], [10.398, 5.4, 18.999], [9.374, 5.265, 16.282], [4.935, 7.465, 16.976], [8.736, 0.189, 20.899], [0.762, 0.188, 20.71], [6.011, 0.188, 20.699], [8.452, 8.951, 16.956], [9.848, 5.442, 21.184], [6.485, 4.024, 15.156], [5.012, 3.639, 13.824], [3.226, 5.162, 15.493], [7.518, 2.352, 15.078], [5.774, 7.871, 13.074], [9.077, 5.528, 12.422], [2.302, 9.559, 16.041], [0.852, 8.947, 10.178], [2.967, 2.376, 15.704], [4.447, 9.804, 14.104], [3.426, 8.619, 17.43], [8.386, 1.759, 16.751]]}, "structure_after_r2SCAN": {"cell_angstrom": [10.5, 10.5, 28.0], "elements": "O O O O Si O Si O O O O O Si O O Si Si Si O Si Si O O O Si O Si O O Si O O O Si O O O O O Si Si O O Si O O O O O Si Si O O O O O O Si Si O Si O O O Si Si O O Si O O Si O O Hf Hf O O O O O O O O O Hf Hf O Hf O Hf Hf Hf Hf O O Hf O Hf O O O O O O O O Hf Hf O Hf Hf Hf O O O Hf O O O O O O Hf O Hf O O O O O O Hf Hf O O O Hf O O O O Hf Hf Sn O O O O Sn O O O O Sn Sn", "tags": "101100001101111010111001000011101101111100010001011101000000111001010010112112121122211212111222212212111212222211222221211211111212212111122212111111111111", "positions_angstrom": [[4.665, 6.48, 10.64], [8.443, 6.073, 7.829], [5.102, 3.734, 10.937], [5.148, 10.294, 11.742], [9.724, 2.888, 8.31], [2.887, 0.908, 8.015], [4.263, 3.494, 6.983], [10.034, 6.24, 5.819], [3.244, 8.572, 9.713], [2.484, 1.884, 13.242], [4.219, 4.968, 6.316], [8.858, 6.18, 10.515], [3.611, 1.784, 9.184], [8.735, 5.079, 14.461], [2.81, 4.972, 12.39], [7.697, 0.242, 5.84], [1.454, 5.321, 11.459], [8.454, 5.959, 6.196], [6.865, 1.868, 11.072], [1.804, 5.478, 16.819], [6.727, 7.361, 14.021], [3.634, 6.554, 8.178], [2.22, 6.694, 6.013], [0.97, 3.869, 10.936], [1.938, 1.7, 6.928], [7.77, 4.581, 5.606], [6.352, 8.117, 6.1], [4.83, 7.526, 5.955], [7.443, 4.146, 9.552], [6.008, 0.549, 10.592], [9.058, 3.569, 11.884], [3.028, 2.708, 6.227], [8.923, 8.798, 8.954], [8.654, 5.267, 9.23], [8.655, 2.882, 7.123], [9.548, 2.072, 9.708], [6.923, 4.652, 12.118], [1.719, 6.963, 17.505], [2.728, 1.986, 10.516], [10.17, 2.836, 11.028], [7.491, 9.409, 8.483], [9.236, 10.458, 5.396], [0.541, 7.594, 7.914], [1.939, 1.401, 11.772], [6.641, 9.567, 5.368], [3.904, 3.24, 8.575], [10.012, 4.357, 8.945], [6.884, 9.912, 9.884], [6.643, 8.289, 7.682], [3.447, 6.942, 9.697], [6.733, 3.503, 10.89], [2.208, 10.344, 11.757], [7.672, 0.173, 7.474], [0.353, 1.605, 11.837], [0.144, 10.117, 7.681], [0.609, 8.67, 5.513], [5.844, 3.1, 6.812], [0.024, 8.908, 8.762], [0.727, 7.261, 6.314], [7.322, 1.73, 5.288], [2.26, 8.974, 10.938], [0.379, 5.875, 12.517], [2.044, 6.315, 10.321], [1.306, 0.767, 5.756], [0.179, 10.134, 6.051], [4.502, 9.166, 12.71], [0.671, 2.4, 7.729], [3.185, 8.287, 12.187], [3.73, 6.478, 6.58], [7.495, 7.1, 5.554], [4.978, 1.031, 9.468], [7.357, 3.101, 6.194], [5.876, 5.913, 14.176], [1.227, 1.912, 18.133], [6.559, 7.373, 22.243], [5.812, 4.238, 18.576], [1.229, 9.251, 18.438], [7.707, 2.123, 22.671], [6.618, 0.238, 16.765], [8.033, 3.874, 20.858], [4.264, 5.575, 19.017], [7.071, 8.058, 15.464], [2.457, 5.62, 22.668], [0.059, 3.87, 20.665], [0.02, 9.122, 22.623], [-0.032, 0.388, 18.543], [4.936, 5.261, 12.131], [7.708, 9.121, 22.671], [3.07, 2.604, 17.501], [5.308, 3.875, 20.658], [2.639, 3.825, 14.075], [2.922, 0.543, 15.005], [-0.048, 7.491, 18.539], [6.559, 3.873, 22.244], [2.463, 9.127, 22.667], [5.267, 9.124, 22.612], [3.899, 9.125, 21.138], [6.884, 4.922, 16.741], [9.151, 9.124, 21.149], [2.462, 2.124, 22.667], [9.201, 7.421, 16.964], [2.778, 3.873, 20.85], [6.808, 5.917, 18.888], [9.069, 3.454, 17.033], [8.036, 7.228, 13.121], [2.783, 7.374, 20.858], [6.607, 2.24, 18.39], [3.898, 2.125, 21.137], [6.562, 0.372, 22.244], [0.018, 2.125, 22.626], [9.15, 2.124, 21.15], [1.312, 3.872, 22.248], [5.377, 0.39, 18.396], [9.177, 0.337, 16.919], [8.031, 7.376, 20.853], [5.262, 5.624, 22.615], [1.312, 7.373, 22.248], [5.309, 7.372, 20.656], [0.061, 7.376, 20.664], [4.672, 3.715, 16.86], [2.782, 0.376, 20.851], [2.058, 4.35, 18.004], [3.86, 0.634, 16.898], [1.317, 0.373, 22.249], [9.264, 9.128, 18.966], [5.396, 7.287, 18.596], [0.264, 5.063, 16.597], [9.394, 2.072, 19.099], [4.153, 2.035, 19.063], [0.014, 5.628, 22.616], [6.598, 8.968, 18.474], [7.705, 5.626, 22.667], [3.896, 5.623, 21.14], [0.008, 3.709, 18.461], [5.266, 2.126, 22.611], [4.051, 9.223, 18.974], [9.751, 5.59, 18.983], [8.793, 5.443, 16.28], [4.367, 7.641, 16.9], [8.035, 0.373, 20.858], [0.061, 0.372, 20.668], [5.31, 0.372, 20.658], [7.882, 9.103, 16.981], [9.146, 5.626, 21.143], [5.93, 4.151, 15.203], [4.535, 3.745, 13.854], [2.604, 5.281, 15.46], [6.983, 2.51, 15.108], [5.604, 8.066, 13.09], [8.861, 5.541, 12.436], [1.866, 9.634, 15.779], [0.783, 8.962, 10.21], [2.383, 2.471, 15.612], [4.188, 9.993, 14.062], [2.831, 8.776, 17.304], [7.806, 1.913, 16.784]]}, "run_times": ["melt and quench of 2 cells with the learned potential PET-MAD, 64 runs (156 atoms): 2,024 to 5,084 s each on 4 vCPUs (AMD EPYC, Intel Xeon).", "r²SCAN relaxation, 128 runs (156 atoms): 91 to 918 s each on 16 vCPUs (AMD EPYC, Intel Xeon).", "HSE06 single point, 4 runs (156 atoms): 401 to 711 s each on 16 vCPUs (AMD EPYC, Intel Xeon)."]}